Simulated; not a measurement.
{"material": "MgRh on β-Ga₂O₃(100)", "family": "contacts to zinc oxide and gallium oxide", "design": {"semiconductor": "beta-Ga2O3", "face": "(100)", "contact": "MgRh"}, "name": "MgRh on β-Ga₂O₃(100)", "semiconductor": "beta-Ga2O3", "semiconductor_face": "(100)", "contact": "MgRh", "contact_structure": "relaxed from COD 1539836", "contact_space_group": "Pm-3m", "spin": "none, so any magnetic order is left out", "terminating_element": null, "segregated_element": null, "method": "Periodic cells of alternating semiconductor and contact, each with two interfaces and its own orientation of the contact, which takes the strain. The learned potential PET-MAD chose each cell's endings and arrangement. The DFT code then relaxed all but the semiconductor's middle in r²SCAN (PAW, 480 eV). A barrier joins r²SCAN's Fermi level to the bulk's HSE06 band edges through the electrostatic potential in that middle. It and the interface energy are means of the cell's two interfaces. The interface energy is against the bulk semiconductor and the strained contact, whose strain energy is the learned potential's, at the chemical potentials given, which are in the middle of any range that is left free, and against the pure element for any added atoms. That with no reservoir has each cell at the potentials that favour it least, of those that the two crystals allow. A relaxation has settled once its forces are under 0.12 eV/Å and the next step promises under 0.03 eV, or once they are under 0.35 eV/Å and two steps have gained under 0.03 eV.", "check_against_measurements": {"summary": "This method failed its comparison with measurements on such contacts. Against published electron barriers of 28 contacts on ZnO and β-Ga₂O₃, it was 0.57 eV off (root mean square), and 0.28 eV too low on average. The difference between two contacts was 0.75 eV off, which is worse than the 0.25 eV of predicting none, as it makes barriers vary with the metal far more than measured ones do. Compounds and interface energies are unchecked. That comparison came before the search was made to favour stoichiometric faces, and a rerun of most of its cases was still worse than predicting none. The calculated gaps of ZnO and β-Ga₂O₃ are only 2.50 and 4.19 eV, against a measured 3.35 (as quoted in Allen's thesis, University of Canterbury, 2008) and 4.88 (as quoted by Mock et al., Physical Review B 96, 245205, 2017), so hole barriers are probably too low. So these values are this method's, and aren't known to be a real contact's.", "properties": {}}, "notes": ["every interface is clean and at 0 K; the search lets the outer 3 to 4 Å of each crystal mix, which for a reactive metal can take up most or all of the contact, as that may be only 11 Å thick", "the search is short and can miss the lowest arrangement, and the barriers have no image lowering or band bending", "the k-mesh is shifted to leave out the zone's centre, so states at a band's very edge aren't sampled; a negative barrier means that the Fermi level lies in the band, and its size is rough", "in choosing the cells, any more or less O than a stoichiometric face has was priced at whichever end of the semiconductor's range of chemical potentials favours it least"], "caution": "Some of these results are doubtful; see the notes after them.", "electron_barrier_eV": 0.04, "hole_barrier_eV": 4.15, "hse06_band_gap_eV": 4.19, "interface_energy_J_per_m2": -2.44, "interface_energy_with_no_reservoir_J_per_m2": -1.62, "values_are": "means over the cells", "cells_without_a_result": 0, "barrier_standard_error_eV": 0.27, "barrier_standard_error_is": "from the 0.27 eV by which such a contact's cells usually scatter", "chemical_potentials_against_the_elements_eV": {"Ga": -2.61, "O": -1.74, "Mg": -0.47, "Rh": -0.47}, "cells": [{"contact_face": "(100)", "contact_strains_percent": [-1.7, -6.0], "area_angstrom2": 35.3, "formula": "Ga34Mg20O52Rh16", "electron_barrier_eV": 0.04, "hole_barrier_eV": 4.15, "interface_energy_J_per_m2": -2.44, "rough_electron_barriers_at_the_semiconductors_upper_and_lower_faces_from_the_field_in_its_middle_eV": [0.22, -0.14], "k_mesh": [6, 4, 1], "largest_force_eV_per_angstrom": 0.078, "relaxation_settled": true, "thickest_mixed_layer_angstrom": 2.6, "contact_atoms": 36, "contact_atoms_over_3.6_angstrom_from_the_semiconductors": 17, "structure_from_the_learned_potential": {"lattice_angstrom": [[0.0, 5.808, 0.0], [-6.077, 0.0, 0.0], [-0.015, 0.017, 40.902]], "species": ["Mg", "Mg", "Mg", "Mg", "Rh", "Rh", "Rh", "Rh", "Ga", "Mg", "Mg", "Mg", "O", "O", "O", "O", "Mg", "Ga", "Ga", "Ga", "O", "O", "O", "O", "Ga", "Ga", "Ga", "Ga", "O", "O", "O", "O", "O", "O", "O", "O", "Ga", "Ga", "Ga", "Ga", "O", "O", "O", "O", "Ga", "Ga", "Ga", "Ga", "O", "O", "O", "O", "O", "O", "O", "O", "Ga", "Ga", "Ga", "Ga", "O", "O", "O", "O", "Ga", "Ga", "Ga", "Ga", "O", "O", "O", "O", "O", "O", "O", "O", "Ga", "Ga", "Ga", "Ga", "O", "O", "O", "O", "Ga", "Ga", "Ga", "Ga", "O", "O", "O", "O", "O", "O", "Mg", "Mg", "Mg", "Mg", "O", "O", "Ga", "Ga", "Rh", "Rh", "Rh", "Rh", "Mg", "Mg", "Mg", "Mg", "Rh", "Rh", "Rh", "Rh", "Mg", "Mg", "Mg", "Mg", "Rh", "Rh", "Rh", "Rh"], "cartesian_positions_angstrom": [[-1.494, 4.351, -16.364], [-4.541, 1.46, -16.342], [-1.493, 1.459, -16.327], [-4.542, 4.35, -16.318], [-3.013, 0.001, -14.717], [-6.061, 0.003, -14.699], [-3.012, 2.901, -14.671], [-6.063, 2.901, -14.651], [-1.507, 4.369, -13.422], [-4.531, 1.443, -13.156], [-4.524, 4.394, -13.142], [-1.514, 1.41, -13.124], [-4.481, 1.619, -11.138], [-1.584, 1.608, -11.124], [-4.486, 4.281, -11.119], [-1.593, 4.272, -11.134], [-0.007, 2.959, -10.801], [-3.025, 2.956, -10.76], [-1.537, 0.031, -10.093], [-4.535, 0.052, -10.08], [0.0, 0.049, -9.095], [-3.034, 0.062, -9.041], [-3.038, 2.912, -8.893], [-6.077, 2.902, -8.869], [-1.501, 2.939, -7.828], [-4.576, 2.94, -7.83], [-6.076, 5.766, -7.059], [-3.037, 5.766, -7.043], [-1.52, 4.568, -7.02], [-4.554, 4.57, -7.022], [-1.522, 1.34, -6.905], [-4.552, 1.341, -6.907], [-3.038, 0.154, -5.071], [0.001, 0.153, -5.078], [-3.038, 2.77, -4.931], [0.0, 2.77, -4.931], [-1.519, 1.561, -4.864], [-4.557, 1.561, -4.864], [-3.038, 4.38, -4.054], [0.0, 4.38, -4.054], [-1.519, 4.423, -3.02], [-4.557, 4.423, -3.02], [-1.519, 1.426, -2.931], [-4.557, 1.426, -2.931], [0.0, 1.469, -1.897], [-3.038, 1.469, -1.897], [-1.519, 4.288, -1.087], [-4.557, 4.288, -1.087], [0.0, 3.079, -1.02], [-3.038, 3.079, -1.02], [0.0, 5.69, -0.913], [-3.038, 5.69, -0.913], [-1.519, 4.504, 0.913], [-4.557, 4.504, 0.913], [-1.519, 1.308, 1.02], [-4.557, 1.308, 1.02], [0.0, 0.099, 1.087], [-3.038, 0.099, 1.087], [-1.519, 2.918, 1.897], [-4.557, 2.918, 1.897], [0.0, 2.961, 2.931], [-3.038, 2.961, 2.931], [0.0, 5.772, 3.02], [-3.038, 5.772, 3.02], [-4.557, 0.006, 4.054], [-1.519, 0.006, 4.054], [0.0, 2.826, 4.864], [-3.038, 2.826, 4.864], [-4.557, 1.616, 4.931], [-1.519, 1.616, 4.931], [-4.557, 4.235, 5.065], [-1.519, 4.235, 5.065], [0.0, 3.045, 6.896], [-3.038, 3.045, 6.896], [-0.001, 5.667, 7.005], [-3.039, 5.667, 7.005], [-4.559, 4.457, 7.027], [-1.52, 4.457, 7.027], [0.001, 1.468, 7.872], [-3.037, 1.468, 7.872], [-4.556, 1.482, 8.94], [-1.518, 1.482, 8.94], [-4.558, 4.334, 8.977], [-1.519, 4.334, 8.977], [-0.0, 4.364, 9.988], [-3.038, 4.364, 9.988], [-1.52, 1.467, 10.862], [-4.558, 1.467, 10.862], [-3.039, 0.119, 10.998], [-0.0, 0.118, 10.998], [-3.039, 2.807, 11.013], [-0.0, 2.807, 11.014], [-1.518, 1.458, 12.865], [-4.556, 1.458, 12.865], [-3.037, 5.835, 13.074], [0.001, 5.835, 13.074], [-3.038, 2.892, 13.083], [0.0, 2.892, 13.083], [-1.519, 4.364, 13.316], [-4.557, 4.364, 13.316], [-4.552, 4.371, 15.267], [-1.514, 4.37, 15.267], [-3.032, 0.159, 16.381], [-6.071, 0.159, 16.381], [-6.07, 2.778, 16.382], [-3.033, 2.778, 16.383], [-4.552, 4.374, 18.04], [-1.513, 4.374, 18.039], [-1.511, 1.47, 18.188], [-4.551, 1.47, 18.189], [-3.031, 5.798, 19.752], [-6.072, 5.798, 19.754], [-3.031, 2.946, 19.753], [-6.072, 2.946, 19.755], [-1.515, 4.374, 21.372], [-4.55, 4.374, 21.369], [-1.515, 1.468, 21.342], [-4.55, 1.469, 21.336], [-3.038, 5.831, 22.961], [-6.066, 5.831, 22.956], [-3.037, 2.914, 22.96], [-6.067, 2.914, 22.954]]}, "structure_relaxed_in_r2scan": {"lattice_angstrom": [[0.0, 5.808, 0.0], [-6.077, 0.0, 0.0], [-0.021, 0.017, 41.036]], "species": ["Mg", "Mg", "Mg", "Mg", "Rh", "Rh", "Rh", "Rh", "Ga", "Mg", "Mg", "Mg", "O", "O", "O", "O", "Mg", "Ga", "Ga", "Ga", "O", "O", "O", "O", "Ga", "Ga", "Ga", "Ga", "O", "O", "O", "O", "O", "O", "O", "O", "Ga", "Ga", "Ga", "Ga", "O", "O", "O", "O", "Ga", "Ga", "Ga", "Ga", "O", "O", "O", "O", "O", "O", "O", "O", "Ga", "Ga", "Ga", "Ga", "O", "O", "O", "O", "Ga", "Ga", "Ga", "Ga", "O", "O", "O", "O", "O", "O", "O", "O", "Ga", "Ga", "Ga", "Ga", "O", "O", "O", "O", "Ga", "Ga", "Ga", "Ga", "O", "O", "O", "O", "O", "O", "Mg", "Mg", "Mg", "Mg", "O", "O", "Ga", "Ga", "Rh", "Rh", "Rh", "Rh", "Mg", "Mg", "Mg", "Mg", "Rh", "Rh", "Rh", "Rh", "Mg", "Mg", "Mg", "Mg", "Rh", "Rh", "Rh", "Rh"], "cartesian_positions_angstrom": [[-1.493, 4.378, -16.397], [-4.543, 1.51, -16.241], [-1.489, 1.431, -16.299], [-4.539, 4.3, -16.296], [-3.031, -0.01, -14.686], [-6.038, -0.01, -14.661], [-2.986, 2.904, -14.609], [-6.085, 2.905, -14.588], [-1.504, 4.387, -13.406], [-4.527, 1.448, -13.141], [-4.519, 4.382, -13.108], [-1.512, 1.398, -13.091], [-4.481, 1.618, -11.091], [-1.579, 1.601, -11.071], [-4.488, 4.278, -11.066], [-1.589, 4.258, -11.03], [-0.009, 2.958, -10.782], [-3.02, 2.954, -10.75], [-1.539, 0.03, -10.056], [-4.534, 0.052, -10.06], [0.006, 0.055, -9.041], [-3.041, 0.068, -8.989], [-3.04, 2.915, -8.86], [-6.072, 2.906, -8.833], [-1.505, 2.943, -7.824], [-4.569, 2.944, -7.817], [-6.075, 5.761, -7.059], [-3.038, 5.761, -7.04], [-1.52, 4.562, -6.97], [-4.555, 4.561, -6.963], [-1.521, 1.342, -6.872], [-4.554, 1.341, -6.869], [-3.037, 0.163, -5.036], [-0.0, 0.162, -5.042], [-3.038, 2.77, -4.931], [0.0, 2.77, -4.931], [-1.519, 1.561, -4.864], [-4.557, 1.561, -4.864], [-3.038, 4.38, -4.054], [0.0, 4.38, -4.054], [-1.519, 4.423, -3.02], [-4.557, 4.423, -3.02], [-1.519, 1.426, -2.931], [-4.557, 1.426, -2.931], [0.0, 1.469, -1.897], [-3.038, 1.469, -1.897], [-1.519, 4.288, -1.087], [-4.557, 4.288, -1.087], [0.0, 3.079, -1.02], [-3.038, 3.079, -1.02], [0.0, 5.69, -0.913], [-3.038, 5.69, -0.913], [-1.519, 4.504, 0.913], [-4.557, 4.504, 0.913], [-1.519, 1.308, 1.02], [-4.557, 1.308, 1.02], [0.0, 0.099, 1.087], [-3.038, 0.099, 1.087], [-1.519, 2.918, 1.897], [-4.557, 2.918, 1.897], [0.0, 2.961, 2.931], [-3.038, 2.961, 2.931], [0.0, 5.772, 3.02], [-3.038, 5.772, 3.02], [-4.557, 0.006, 4.054], [-1.519, 0.006, 4.054], [0.0, 2.826, 4.864], [-3.038, 2.826, 4.864], [-4.557, 1.616, 4.931], [-1.519, 1.616, 4.931], [-4.557, 4.226, 5.033], [-1.519, 4.226, 5.033], [-0.0, 3.046, 6.867], [-3.039, 3.046, 6.867], [-0.0, 5.671, 6.956], [-3.039, 5.671, 6.956], [-4.558, 4.46, 7.023], [-1.519, 4.46, 7.023], [-0.0, 1.462, 7.863], [-3.038, 1.462, 7.863], [-4.558, 1.479, 8.907], [-1.519, 1.479, 8.907], [-4.558, 4.339, 8.944], [-1.519, 4.339, 8.944], [-0.0, 4.36, 9.973], [-3.038, 4.36, 9.972], [-1.519, 1.463, 10.856], [-4.557, 1.464, 10.856], [-3.038, 0.119, 10.949], [-0.0, 0.119, 10.949], [-3.038, 2.801, 10.965], [-0.0, 2.801, 10.965], [-1.519, 1.454, 12.808], [-4.557, 1.452, 12.807], [-3.04, 5.83, 13.062], [0.002, 5.83, 13.062], [-3.037, 2.885, 13.074], [-0.0, 2.885, 13.074], [-1.519, 4.362, 13.267], [-4.557, 4.358, 13.263], [-4.557, 4.34, 15.237], [-1.519, 4.39, 15.238], [-3.073, 0.228, 16.247], [-6.041, 0.229, 16.247], [-6.09, 2.698, 16.251], [-3.024, 2.699, 16.252], [-4.557, 4.346, 17.945], [-1.519, 4.399, 17.896], [-1.518, 1.4, 18.149], [-4.558, 1.517, 18.196], [-3.125, 5.729, 19.734], [-5.988, 5.726, 19.737], [-2.854, 3.011, 19.737], [-6.261, 3.014, 19.739], [-1.523, 4.443, 21.543], [-4.553, 4.294, 21.425], [-1.518, 1.399, 21.373], [-4.557, 1.53, 21.26], [-3.23, 5.892, 23.062], [-5.885, 5.882, 23.056], [-2.972, 2.853, 23.056], [-6.14, 2.86, 23.046]]}}], "notes_on_the_results": {"notes": ["in cell 1 one or more of the contact's atoms have at least four O neighbours, as in their oxide, which the mixed layer's thickness can miss; the barrier is that of this reacted interface", "at electron barriers under 0.31 eV the Fermi level is inside r²SCAN's own conduction band, whose electrons may hold the barrier up", "in its cell the two crystals have mixed, so the interface isn't abrupt: the barrier there is that of the mixed layer found, and not of the contact's own crystal and face, and the interface energy includes the heat of that reaction, as far as this thin cell and short search let it go", "the search could add or remove atoms at the chemical potentials given, as if from a reservoir, and the interface energy includes what that gained; had the two crystals been their only source, with pure elements left over, the same cells would give −1.62 J/m², or less if those elements reacted in turn", "the valence edge is the highest level on the k-mesh, without spin–orbit coupling, so the gap and the hole barrier may be a little over this method's converged values"]}, "run_times": ["structure search with the learned potential PET-MAD, 2 runs (122 to 185 atoms): 606 to 762 s each on 16 vCPUs (AMD EPYC).", "r²SCAN relaxation (122 atoms): 248 s on 16 vCPUs (AMD EPYC).", "r²SCAN single point (122 atoms): 392 s on 16 vCPUs (AMD EPYC)."]}